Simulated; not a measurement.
{"formula": "LaY8", "space_group": "Fmm2", "property": "Bader charges", "method": {"name": "r²SCAN, with Bader's analysis of the density", "program": "our DFT code", "known_error": "In our tests on over 100 crystals, our DFT code's and VASP's mean charges of an element differed by 0.01 e in the median, and by about 0.3 e at most, in perchlorates, where our DFT code's match a calculation with all the electrons."}, "notes": ["Sites are numbered by element in the order of the structure's list, and are given only where an element's atoms differ by 0.05 e or more.", "A Bader charge is not an oxidation state: in a salt it's usually smaller, and in an alloy it also counts how the atoms share the space.", "Our own script averages the atoms' charges, and gives any maximum of the density on a bond between two like atoms of a non-metal or metalloid to those atoms.", "Electrons between the atoms, as in an electride, count as an atom's unless the density has a maximum there.", "The remaining notes are on the crystal's structure and ground state.", "r²SCAN can give a metal moments that are too large, or that the real one lacks, and can choose the wrong order."], "values": {"mean_charges_e": {"La": -0.33, "Y": 0.1}, "charges_of_unlike_sites_e": {"Y1": 0.08, "Y2": 0.17, "Y3": -0.03, "Y4": 0.14, "Y5": 0.15}, "mean_basin_volumes_Å3": {"La": 39.8, "Y": 33.0}, "electrons_outside_the_atoms_per_formula_unit": 0.43}, "structure": {"cell": {"a": 5.295, "b": 15.775, "c": 14.778}, "sites": [["La", "4a", 0, 0, 0], ["Y", "4a", 0, 0, 0.3302], ["Y", "4a", 0, 0, 0.6631], ["Y", "8c", 0, 0.1653, 0.8299], ["Y", "8c", 0, 0.1678, 0.163], ["Y", "8c", 0, 0.1683, 0.5014]], "relaxed_in": "r²SCAN", "starting_structure": "a calculated one from the Alexandria database"}, "ground_state": {"method": "r²SCAN", "program": "our DFT code", "energy_above_hull_meV_per_atom": 54, "magnetic_order": "ferromagnetic"}, "notes_on_the_results": {"notes": ["The density has maxima away from the nuclei, whose 0.43 electrons per formula unit belong to no atom.", "The remaining notes are on the crystal's structure and ground state.", "The crystal's relaxation began in space group I4/mmm with 9 atoms in the primitive cell, and didn't keep that symmetry."]}, "run_times": {"this_property": ["Our DFT code, r²SCAN single point with Bader charges (9 atoms, 320 k-points, spin-polarised): 1.7 min on 16 vCPUs (AMD EPYC)."]}}